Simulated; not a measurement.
{"series": "CHC(C)C*, on the clean faces of conductors", "what_changes": "the face", "about": "These values are gathered from the members' own records, and the series may have further members that aren't given here. A pair of members is compared in the methods that have both. The methods disagree on it if two put it in opposite orders, each by more than any stated margin, and it's otherwise too close to tell if one is within that margin. Signs are counted likewise. A percentage is null where the mean size is within the margin. Agreement between methods doesn't show that they're right.", "quantities": [{"quantity": "the energy of 4 CH4(g) → CHC(C)C* + 7.5 H2(g), in eV", "methods_and_checks": ["Plane-wave PAW DFT. rev-vdW-DF2 made the structures and vibrations, from starts that learned potentials proposed, and r²SCAN+rVV10, optB88-vdW and RPBE are single points on those structures. optB88-vdW is close kin to rev-vdW-DF2, so their agreement shows little, and RPBE has no dispersion, so it binds large fragments too weakly. A star marks what is adsorbed. Each fragment is alone in its cell on a clean face, where a film that grows is crowded and rough. Energies are electronic, with no zero-point energy unless they say so. Against 9 binding energies of H, O and small molecules on Ru, Rh and Ir, derived from measurements, the mean absolute error was 0.33 eV (29% of the mean size) in rev-vdW-DF2, 0.49 (43%) in r²SCAN+rVV10, 0.33 (29%) in optB88-vdW and 0.29 (25%) in RPBE. In rev-vdW-DF2, all of them were too strong. RPBE's error is mostly that of NH₃ and two alkanes, which it binds too weakly or not at all. In rev-vdW-DF2, 7 differences between them of over 0.2 eV (0.61 on average) were 25% off, and 100% had the right sign. So rev-vdW-DF2 missed our pass mark (0.2 eV and 25%, with differences under 50% off and 85% right in sign). Trends between faces are barely tested. No measured case had a halogen, a precursor or a large ligand, or was on Mo or a compound."], "members": [{"member": "Ni(111)", "rev-vdW-DF2": 6.73, "r²SCAN+rVV10": 7.6, "optB88-vdW": 6.86, "RPBE": 8.18}, {"member": "Ru(10-15)", "rev-vdW-DF2": 5.12, "r²SCAN+rVV10": 5.61, "optB88-vdW": 5.34, "RPBE": 6.56}], "agreement": {"margin": 0.05, "all methods but RPBE": {"on_each_member's_sign": {"agree": 2, "disagree": 0}, "on_each_pair's_order": {"agree": 1, "disagree": 0}}, "all methods": {"on_each_member's_sign": {"agree": 2, "disagree": 0}, "on_each_pair's_order": {"agree": 1, "disagree": 0}}, "r²SCAN+rVV10 against rev-vdW-DF2": {"on_each_member's_sign": {"agree": 2, "disagree": 0}, "on_each_pair's_order": {"agree": 1, "disagree": 0}, "mean_difference": 0.68, "mean_absolute_difference_as_percent_of_the_mean_size": 11.5, "mean_absolute_difference_in_changes_between_members_as_percent_of_their_mean_size": 23.6}, "optB88-vdW against rev-vdW-DF2": {"on_each_member's_sign": {"agree": 2, "disagree": 0}, "on_each_pair's_order": {"agree": 1, "disagree": 0}, "mean_difference": 0.175, "mean_absolute_difference_as_percent_of_the_mean_size": 3.0, "mean_absolute_difference_in_changes_between_members_as_percent_of_their_mean_size": 5.6}, "RPBE against rev-vdW-DF2": {"on_each_member's_sign": {"agree": 2, "disagree": 0}, "on_each_pair's_order": {"agree": 1, "disagree": 0}, "mean_difference": 1.44, "mean_absolute_difference_as_percent_of_the_mean_size": 24.4, "mean_absolute_difference_in_changes_between_members_as_percent_of_their_mean_size": 0.6}}}]}